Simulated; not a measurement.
{"property": "adsorption energy", "adsorbate": "SbEt3", "adsorbate_name": "triethylantimony", "adsorbate_formula": "C6H15Sb", "surface": "α-cristobalite SiO₂(101) with 4.9 single silanols per nm²", "series": ["Adsorption of compounds of Sb on α-cristobalite SiO₂(101) with 4.9 single silanols per nm², changing the ligands", "Adsorption of the compounds MEt3 on α-cristobalite SiO₂(101) with 4.9 single silanols per nm², changing the central atom M", "Adsorption of SbEt3 on the metals, nitrides and oxides that meet in selective deposition, changing the surface"], "definition": "The energy of the slab with one adsorbate, less those of the relaxed clean slab and the free adsorbate, so that a negative one means binding. It has no zero-point, thermal or spin–orbit term.", "method": "Plane-wave PAW DFT, with a dipole correction and Gaussian smearing of 0.01 eV, extrapolated to none. r²SCAN+rVV10 relaxed the slabs at a cutoff of 570 eV with the Γ point. rev-vdW-DF2, RPBE-D3, HSE06-D3 and ωB97M-V are self-consistent single points on those structures, at 510 eV (570 for ωB97M-V). D3 is the dftd3 library's, with zero damping for RPBE and Becke–Johnson damping for HSE06. The free adsorbate is in a box, at Γ, relaxed from a conformer that the learned potential OrbMol chose. The DFT code's cutoffs are the middle of a smooth edge, and its single points have its search for lower electronic states. The slab's runs have no spin, and that with the adsorbate was tested for a magnetic state.", "slab": "The slab was cut from the bulk crystal, with two sheets of tetrahedra. Its lowest layers are held at the bulk's places, and their cut bonds are capped with H. Its top was annealed with the learned potential PET-MAD-S 1.6, and r²SCAN+rVV10 then chose among several forms. Its cell has 64 O, 32 Si and 16 H, and one adsorbate on one side, which is 0.61 per nm².", "search": "The learned potential PET-MAD with D3 and another learned potential proposed poses from 240 starts and 48 further moves. DFT took a few steps in 10 trials, and went on to relax 4. The search was for the whole molecule, and didn't look for its reactions, whose products may lie much lower. Starts were put in contact, so a barrier may lie between the gas and a structure here.", "known_errors": "Against 14 measured energies of small molecules on hydroxylated silica, r²SCAN+rVV10 failed our check. It missed them by 0.51 eV on average (95% of their mean), mostly binding too strongly, and changes between like cases by 0.30 eV (326%). The other methods' errors in the energies were 83% in rev-vdW-DF2, 78% in RPBE-D3, 101% in HSE06-D3 and 93% in ωB97M-V. All but one of those cases set a powder against the best site of a small patch of glass, which has deep hollows and strained Si. They leave out additions across a Si–O bond, by a rule made after the first results. On quartz, the one crystal, r²SCAN+rVV10's error was 5%. None of those adsorbates had Sb. In 76 adsorptions of molecules on silicon and, less often, its oxide and nitride, mostly weak ones, the mean differences from our values corrected to CCSD(T) were 8% (0.05 eV) for r²SCAN+rVV10, 10% for rev-vdW-DF2, 12% for ωB97M-V, 15% for RPBE-D3 and 17% for HSE06-D3. In 70 random cases, two searches that were at least as thorough as this one differed by over 0.05 eV in five (by up to 1.2 eV, or about 50%), and in a sixth only one of them found a minimum with the molecule whole. So a lower structure is missed in a few per cent or more. In 25 cases, 1.3 to 2 times the area moved the energy by 0.02 eV on average (1%), and 0.19 at most. In 27 cases on nine crystalline faces, a slab half as thick again moved it by 0.01 eV on average (1%) and 0.08 at most, but on rutile TiO₂(110) the thickness moved it by up to 0.3 eV (12%).", "adsorption_energy_eV": {"r²SCAN+rVV10": -0.67, "rev-vdW-DF2": -0.59, "RPBE-D3": -0.62, "HSE06-D3": -0.81, "ωB97M-V": -0.7}, "agreement": "The 5 functionals agree on the sign. They span 0.22 eV, or 33% of r²SCAN+rVV10's value.", "log10_of_the_desorption_rate_per_s": {"about": "Only an estimate, which takes the binding energy for the barrier. Its prefactor of 1e16 per second is assumed, and could be off by two or three powers of ten. Each 0.1 eV of error in the energy is about another, and r²SCAN+rVV10 mostly binds too strongly, so the true rate is probably higher, and may lie outside the range. A reaction may come first.", "150 °C": {"r²SCAN+rVV10": 8, "range_over_the_functionals": [6, 9]}, "300 °C": {"r²SCAN+rVV10": 10, "range_over_the_functionals": [9, 11]}}, "in_r²SCAN+rVV10": {"geometry": {"about": "A bond here is a distance within 0.4 Å of the sum of two covalent radii, or 0.3 Å with H.", "binding": "No atom of it is within bonding distance of the surface, and it has no ordinary hydrogen bond.", "pair_that_comes_nearest_to_a_bond_ang": {"adsorbate Sb to surface H": 2.57}, "height_of_its_lowest_C_over_the_outermost_O_ang": 1.28, "largest_move_in_the_slab_but_for_H_ang": {"O": 0.37}, "shortest_distance_to_its_periodic_images_ang": 6.3}, "parts_of_the_energy_eV": {"straining_the_slab": 0.12, "straining_the_adsorbate": 0.07, "between_its_periodic_images_without_the_slab": 0.0, "joining_the_two_in_those_shapes": -0.86}, "rVV10's_term_within_the_whole_eV": -0.39, "bader_charges_e": {"net_on_the_adsorbate's_atoms": 0.09}, "dipole_of_the_free_adsorbate_debye": 0.91, "shift_of_the_vacuum_level_on_adsorption_eV": -0.29, "structure": {"about": "In Å, from the slab's nearest atom, with z along the outward normal.", "cell_ang": [[12.857, 0.0, 0.0], [-2.052, 12.692, 0.0], [0.0, 0.0, 32.0]], "adsorbate": ["Sb 3.11 2.22 1.84", "C 2.37 -0.79 2.42", "C 3.15 0.08 1.44", "H 1.32 -0.51 2.46", "H 2.77 -0.71 3.43", "H 2.43 -1.84 2.13", "H 2.77 -0.03 0.42", "H 4.20 -0.20 1.42", "C 0.35 3.63 1.33", "C 0.97 2.50 2.14", "H 0.46 3.46 0.26", "H -0.72 3.71 1.53", "H 0.81 4.60 1.55", "H 0.86 2.68 3.22", "H 0.50 1.55 1.91", "C 5.01 1.47 4.16", "C 3.62 2.06 3.94", "H 5.78 2.08 3.68", "H 5.26 1.41 5.22", "H 5.09 0.46 3.75", "H 2.85 1.45 4.42", "H 3.55 3.06 4.36"], "nearest_atoms_of_the_slab": ["O 0.00 0.00 0.00", "H 5.03 2.97 0.31", "O 1.61 1.74 -1.30", "O 2.73 -1.54 -1.75", "H 0.22 -0.94 0.05", "H 1.39 -3.27 0.02", "O 3.70 -3.12 0.04", "O 0.42 5.18 -2.00", "O 2.23 6.21 -0.30", "O -0.97 1.65 -1.75", "O -3.42 3.33 0.13", "Si 0.32 0.76 -1.40", "O 5.31 -1.40 -1.30", "O 2.76 4.11 -1.85", "H 3.13 6.16 0.03", "Si 4.05 -2.40 -1.39", "Si 1.98 5.52 -1.76", "H 4.04 -4.01 0.17", "O -2.10 5.03 -1.30", "O 0.49 -3.22 -0.34", "Si 2.63 2.55 -2.28", "O 4.10 1.91 -2.13", "O 5.72 3.15 -0.36", "H -3.94 2.53 0.23", "Si -1.05 5.80 -2.24", "O 0.55 -0.34 -2.57", "H -2.44 -0.03 0.07", "Si 1.58 -1.54 -2.89"]}}, "orbital_levels_from_the_vacuum_eV": {"about": "A thin slab's edges differ from a thick crystal's, and may be those of either face. An empty level within 1.2 eV of the vacuum is left out.", "r²SCAN+rVV10": {"clean_slab_over_the_whole_zone": {"highest_filled": -8.31, "lowest_empty": -1.59}, "free_adsorbate": {"highest_filled": -5.44}, "with_the_adsorbate_on_the_mesh": {"highest_filled": -5.73, "lowest_empty": -1.25, "shares_of_those_on_the_adsorbate": [0.82, 0.07]}}, "HSE06": {"clean_slab_over_the_whole_zone": {"highest_filled": -9.17, "lowest_empty": -1.4}, "free_adsorbate": {"highest_filled": -5.84}, "with_the_adsorbate_on_the_mesh": {"highest_filled": -6.12, "shares_of_those_on_the_adsorbate": [0.82]}}}, "runs_below": "They are those on the slab with its adsorbate, and any that ran out of memory. The references' had like inputs, and are left out with their warnings. The first steps were stopped after six on purpose, which the DFT code can call a failure.", "run_times": ["run in the DFT code that needed more memory, 3 runs: 49 to 159 s each on 8 vCPUs (AMD EPYC).", "relaxations with a learned potential, and not DFT (134 atoms): 53 s on one shared H100.", "search for poses with the learned potential PET-MAD-S 1.6.0 and D3 (134 atoms): 1,941 s on 16 vCPUs (AMD EPYC).", "r²SCAN+rVV10 first steps from several poses in the DFT code, 3 runs (134 atoms): 257 to 655 s each on 8 vCPUs (AMD EPYC).", "r²SCAN+rVV10 relaxation, 4 runs (134 atoms): 62 to 400 s each on 8 vCPUs (AMD EPYC, Intel Xeon).", "r²SCAN+rVV10 single point, 2 runs (134 atoms): 110 to 164 s each on 16 vCPUs (AMD EPYC).", "rev-vdW-DF2 and RPBE single points (134 atoms): 69 s on 8 vCPUs (AMD EPYC).", "HSE06 single point (134 atoms): 17 s on one H200.", "ωB97M-V single point (134 atoms): 29 s on one H200."]}